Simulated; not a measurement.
{"formula": "Cu2ZnOsO6", "space_group": "C2/c", "property": "Mössbauer parameters", "of": {"nucleus": "189Os"}, "method": {"name": "r²SCAN", "program": "dft", "known_error": "These runs use's own PAW data, which differ from the ground state's."}, "notes": ["The isomer shift is against a source of ¹⁸⁹Ir, from the density at the nucleus by a straight line that is fitted to the measured shifts of 5 sites. So few sites, none of them in an alloy, make the known error itself unsure, and three of them are complex ions, which we calculated in salts of our own choice. We haven't compared this nucleus's calculated couplings with measured ones.", "Spin–orbit coupling is left out, which can move the gradients at and beside Os. In our tests it moved some heavy elements' by next to nothing, and Bi's in Bi₂Se₃ by over half.", "The remaining notes are on the crystal's structure and ground state.", "r²SCAN+U puts Cu's and Ag's filled d levels too high, so such a compound's gap is typically 0.8 to 1.5 eV too narrow, and can close."], "structure": {"cell": {"a": 9.985, "b": 8.906, "c": 5.135, "beta": 99.35}, "sites": [["Cu", "8f", 0.2008, 0.096, 0.3097], ["Zn", "4e", 0, 0.4215, 0.25], ["Os", "4e", 0, 0.7777, 0.25], ["O", "8f", 0.1059, 0.2481, 0.074], ["O", "8f", 0.1031, 0.3947, 0.6211], ["O", "8f", 0.1147, 0.0896, 0.6363]], "relaxed_in": "r²SCAN+U (U = 3 eV on Cu)", "starting_structure": "a calculated one from the Alexandria database"}, "values": {"sites": {"Os": {"isomer_shift_mm_per_s": -1.57, "quadrupole_coupling_mm_per_s": -14.94, "Vzz_1e21_V_per_m2": -21.0, "asymmetry": 0.09, "Vzz_axis": "at 81° to its shortest bond (to O)"}}}, "ground_state": {"method": "r²SCAN+U", "program": "dft", "energy_above_hull_meV_per_atom": 81, "magnetic_order": "none"}, "notes_on_the_results": {"notes": ["The parameters are for atoms at rest. Velocities are for the γ ray of 36.2 keV. They are calculated without the U, on the structure that r²SCAN+U gave. The coupling is eQVzz, for the ground level's tabulated quadrupole moment Q of +860 mb (Stone, IAEA, INDC(NDS)-0833, 2021).", "By Löwdin's projections in the DFT code, Os's d orbitals hold 5.53 electrons, and dxy + dx²−y² − (dxz + dyz)/2 − dz² is +0.03, with z along the axis of Vzz. These counts move charge from anions to cations, so they compare only between sites with like neighbours, and to about 0.03 electron. A positive imbalance makes Vzz more positive, but uneven p orbitals, which aren't counted, often outweigh it."]}, "run_times": {"this_property": ["r²SCAN single point with electric field gradients (20 atoms, 180 k-points): 71 s on 4 vCPUs (Intel Xeon).", "r²SCAN single point (20 atoms, 48 k-points): 15 s on 4 vCPUs (Intel Xeon).", "r²SCAN single point (20 atoms, 180 k-points): 13 s on 16 vCPUs (Intel Xeon).", "r²SCAN single point (20 atoms, 180 k-points): 15 s on 16 vCPUs (Intel Xeon).", "Together these used 13 vCPU-minutes."]}}